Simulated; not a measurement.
{"film": "amorphous In–Zn oxide (In:Zn = 1:1)", "defect": "one added H", "method": "Plane-wave PAW DFT in VASP 6.6.1, with the potentials In_d, Ga_d_GW, Zn, O and H, at 450 eV, in a periodic amorphous cell of about 72 metal atoms, made self-consistent at the one k-point (¼, ¼, ¼). Each run begins with a rough one in PBEsol, which in a charged cell gives a BRMIX warning, as it starts from neutral atoms. Every run is a single point at a structure that r²SCAN relaxed in our DFT code, in a cell that a learned potential had quenched. A defect's structure is a minimum from a search about one site. It needn't be the lowest there, nor its charge the stable one. The cell has one defect for about 100 O, and a uniform background cancels any charge. Its O are matched to the perfect film's by the least movement, which also names any vacant site, and a distance from the defect is from the nearest of that site and its H. r²SCAN and LAK are meta-GGAs, and HSE06 is a screened hybrid. A shift is a core electron's binding energy, as XPS sees it, less its element's mean in the perfect cell. An initial-state shift has no hole, and is that of the depth of r²SCAN's 1s level, for the metals too. A shift with the hole comes from the cost in total energy of taking an electron from one atom's O 1s, In 3d, Ga 2p or Zn 2p shell and out of the cell, while the valence electrons relax, without spin, and the atoms and the other core electrons are held. That cost less the 1s level's depth is set against its mean over eight O, or two atoms of that metal, drawn at random from the perfect cell, and the difference is added to the initial-state shift. A defect's cell is aligned with the perfect one on the levels of the half of the atoms that lie furthest from the defect. The atoms described are any hydroxyl's O, the nearest metal to any H on metal and, where electrons are trapped, the nearby metal or pair of metals whose spheres gain most s electrons in r²SCAN. Beside an H, those must also match the metals that hold the electrons in our DFT code. If that leaves no O or no metal, the most changed one is added, which is that within 4 Å whose 1s level the defect moves most, up or down. In, Ga and Zn count as bonded to O within 2.65, 2.35 and 2.5 Å, and to H within 2.45, 2.2 and 2.25, and H to O within 1.3.", "film's_making": "The film is modelled by 7 cubic, periodic and stoichiometric cells of 162 atoms, with no surface and no hydrogen of their own. A learned potential cooled each from a melt, at 10 K/ps from 1,900 to 700 K, at no pressure. 5 more of this film's cells were dropped for beginning to crystallise. r²SCAN relaxed the cells to zero pressure, though a cube keeps a shear stress of about 1 GPa, and aged them: it put a vacancy (neutral, and +2) or a proton at each O, or a hydride beside each metal atom, relaxed, undid that and relaxed again, and kept any form that was over 0.04 eV lower with no O–O or metal–metal bond. A wider search can still find lower ones. A sputtered or ALD film isn't made so, and its structure may differ.", "known_errors": "An initial-state shift can have the wrong sign beside a defect: in our first 450 or so defects, r²SCAN's hole added 0.4 to 1.0 eV at a hydroxyl, and took 0.3 to 1.0 eV from a metal with trapped electrons, 0.2 ± 0.1 from a hydride's metal and 0.1 ± 0.2 from an O beside a vacancy. Beside a charged defect that was alone, with no free carriers, the shifts would be roughly 0.2 eV higher for each positive charge and lower for each negative one, which can be 100% of them, and that isn't added. The few drawn atoms leave the zero of the shifts with a hole unsure by about 0.04 eV, or 8% of a shift of 0.5 eV. In five defects' cells, a cutoff of 600 eV or four k-points moved r²SCAN's shifts by at most 0.01 eV, or 2% of their mean size. Between gases, such shifts were within about 5% of those of PySCF with all electrons, though each metal had only two or three gases. No larger cell was tried, and no second code has repeated a film.", "lab_check": "Against hydroxyls' measured O 1s shifts in eight crystalline hydroxides and oxyhydroxides, r²SCAN's were 14% (0.16 eV) off on average, mostly too small, which passes our bar of 25%. LAK's and HSE06's were 12% off. In amorphous InGaZnO₄, ZnGa₂O₄ and ZnAl₂O₄, seven separations of O 1s from a metal's line, less the same in that metal's own oxide, were 92% (0.23 eV) off in r²SCAN, which misses that bar, though the sources themselves scatter by 0.1 to 0.3 eV. The shifts of metal–metal bonds in GaSe and InSe had the right sign and were 33% too small, but are too few for a test. No shift at a vacancy or a hydride was checked.", "series": "XPS shifts: added H atoms in amorphous In–Zn oxide (In:Zn = 1:1)", "cell": {"name": "cell 1, site 87", "atoms_with_no_defect": "In36 Zn36 O90", "side_Å": 12.82, "film's_density_g/cm³": 6.32}, "charge": "−1", "hydrogen_is": "a hydroxyl", "atoms_within_4_Å_of_the_defect_or_described_below,_by_their_numbers_in_this_cell,_xyz_in_Å": "H 162: 0.00 0.00 0.00; O 84: 0.51 -0.35 -0.75; O 87: -1.84 -0.78 1.31; Zn 63: -1.04 -1.04 -1.89; O 109: -0.26 1.80 1.63; Zn 66: 2.38 -1.03 -0.03; Zn 67: 1.25 0.76 2.27; Zn 50: 1.15 1.24 -2.14; O 73: -0.58 2.15 -1.78; Zn 56: -0.23 2.87 -0.02; Zn 69: -2.16 1.11 1.55; O 86: 2.81 0.43 1.24; In 25: -0.69 -2.10 2.38; O 80: -2.08 -2.35 -0.95; O 126: 1.10 -1.07 2.91; O 103: 0.48 -3.23 0.93; Zn 51: 0.43 -3.32 -0.94; O 77: 0.09 -2.52 -2.65; O 88: 3.02 1.50 -1.50; O 111: 3.01 -1.50 -1.82; O 81: 1.68 3.47 -0.21; In 8: -3.53 -1.66 0.42; O 158: 1.09 0.16 -3.81; Zn 52: 1.71 -1.56 -3.24; O 136: -1.91 -0.34 -3.48; In 4: -3.19 2.44 -0.48", "about_this_form": ["In r²SCAN this form's highest filled level lies over the conduction edge or within 0.3 eV of it, so in a larger cell the band may take its electrons.", "Its H is bonded as at charge +1, and metals nearby trap the two further electrons. Except in Ga-rich films with no In, such forms nearly always lie over their site's form at +1 in HSE06, even with the Fermi level at the conduction edge.", "The film doesn't go back once this defect is undone, so its changes include a lasting rearrangement."], "atoms": [{"line": "O 1s of atom 84", "is": "a hydroxyl's O", "neighbours_(and_how_many_O_each_metal_has)": "Zn at 2.04 Å (4 O), Zn at 2.12 Å (4 O), Zn at 2.21 Å (5 O); H at 0.972 Å", "from_the_defect_Å": 0.97, "in_the_perfect_film": "Zn at 1.93 Å (4 O), Zn at 1.94 Å (4 O), Zn at 1.97 Å (4 O)", "moved_from_there_Å": 0.37, "initial-state_shift_in_r²SCAN_eV": 1.02, "of_which_the_change_from_the_perfect_film_eV": 1.36, "shift_with_the_hole_eV": {"r²SCAN": 1.78, "LAK": 1.93, "HSE06": 1.79}}, {"line": "In 3d of atom 4", "is": "a metal with a share of the trapped electrons", "neighbours": "O at 2.05, 2.19 and 2.21 Å; nearest metal Zn at 2.64 Å", "from_the_defect_Å": 4.04, "in_the_perfect_film": "O at 2.02, 2.15, 2.17, 2.17 and 2.18 Å; nearest metal Zn at 2.97 Å", "moved_from_there_Å": 0.54, "s_electrons_gained_in_r²SCAN": 0.19, "initial-state_shift_in_r²SCAN_eV": 0.01, "of_which_the_change_from_the_perfect_film_eV": 0.15, "shift_with_the_hole_eV": {"r²SCAN": -0.42, "LAK": -0.47, "HSE06": -0.49}}, {"line": "Zn 2p of atom 69", "is": "a metal with a share of the trapped electrons", "neighbours": "O at 1.93, 1.95 and 2.02 Å; nearest metal In at 2.64 Å", "from_the_defect_Å": 2.88, "in_the_perfect_film": "O at 1.91, 1.93, 1.97 and 2.03 Å; nearest metal In at 3.02 Å", "moved_from_there_Å": 0.24, "s_electrons_gained_in_r²SCAN": 0.05, "initial-state_shift_in_r²SCAN_eV": 0.24, "of_which_the_change_from_the_perfect_film_eV": 0.63, "shift_with_the_hole_eV": {"r²SCAN": -0.38, "LAK": -0.47, "HSE06": -0.42}}], "other_atoms_within_4_Å": {"columns": "the atom (and its neighbours), its distance from the defect in Å, its initial-state shift in r²SCAN, and the change in that from the perfect film, in eV", "rows": ["O 87 (In2Zn) 2.39 -0.34 0.36", "Zn 63 (4 O) 2.39 0.16 0.35", "O 109 (Zn4) 2.44 0.25 -0.14", "Zn 66 (4 O) 2.59 0.17 -0.05", "Zn 67 (4 O) 2.71 -0.03 -0.08", "Zn 50 (5 O, was 4 O) 2.73 0.04 -0.14", "O 73 (Zn4, was InZn3) 2.85 -0.03 -0.10", "Zn 56 (4 O) 2.88 0.04 0.20", "O 86 (InZn3) 3.10 0.27 0.01", "In 25 (5 O) 3.25 0.01 0.26", "O 80 (In2Zn) 3.28 -0.35 0.05", "O 126 (In3Zn) 3.29 0.07 -0.04", "O 103 (In2Zn2) 3.40 -0.34 -0.19", "Zn 51 (4 O) 3.47 0.00 -0.17", "O 77 (Zn4) 3.66 0.06 0.13", "O 88 (In3Zn) 3.69 -0.18 -0.07", "O 111 (In2Zn2) 3.82 -0.07 -0.22", "O 81 (In3Zn) 3.86 -0.24 -0.20", "In 8 (6 O) 3.93 -0.14 0.05", "O 158 (Zn4) 3.96 0.45 0.16", "Zn 52 (4 O) 3.99 -0.14 -0.07", "O 136 (Zn4) 3.99 0.46 0.21"]}, "initial-state_shifts_in_r²SCAN_of_the_cell's_89_O_other_than_a_hydroxyl's": {"mean_change_from_the_perfect_film_of_the_13_within_4_Å_eV": 0.0, "greatest_eV": {"here": 0.62, "at_the_same_sites_in_the_perfect_film": 0.59}, "number_over_+0.8_eV": {"here": 0, "at_the_same_sites_in_the_perfect_film": 0}}, "rough_addition_to_the_shifts_beside_the_defect_if_it_were_alone,_with_no_background_or_free_carriers,_as_a_point_charge_in_the_film's_calculated_static_permittivity_eV": -0.18, "mean_seconds_for_one_hole_on_16_vCPUs,_with_the_last_two_starting_from_r²SCAN's_orbitals": {"the start in PBEsol": 215, "r²SCAN": 532, "LAK": 490, "HSE06": 1919}, "run_times": ["r²SCAN ground state, with core levels and field gradients, in VASP, 2 runs (162 to 163 atoms): 546 to 684 s each on 16 vCPUs (AMD EPYC, Intel Xeon).", "single points with a core hole in r²SCAN, then LAK, then HSE06, in VASP, 3 runs (163 atoms): 2,168 to 4,742 s each on 16 vCPUs (AMD EPYC, Intel Xeon).", "LAK ground state, with core levels and field gradients, in VASP (163 atoms): 842 s on 16 vCPUs (Intel Xeon).", "HSE06 ground state, with core levels and field gradients, in VASP (163 atoms): 2,586 s on 16 vCPUs (AMD EPYC)."]}